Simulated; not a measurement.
{"material": "amorphous SiO₂/largely crystalline HfO₂ with an oxide layer of 75% Al and 25% Ac", "family": "dipole layers between amorphous silica and largely crystalline hafnia", "design": {"dopant": "Ac", "codopant": "Al", "share": 75}, "added_cations_1e14_per_cm2": {"Ac": 1.81, "Al": 5.44}, "method": "Learned potentials made this structure. NEP89 quenched the two films, and PET-MAD relaxed them, and then, with every mass set to 25 u, melted the middle of the stack at 5000 K, held it at 3200 K for 4.5 ps, cooled it to 1400 K in 9 ps and then to 100 K, and relaxed it. r²SCAN at 500 eV (PAW, Γ point, dipole correction) then relaxed it for up to 12 steps, towards 0.12 eV/Å. Atoms tagged 0 stayed where the potentials put them, and those tagged 2 moved as one body. The undoped stacks' and crystalline oxides' values were calculated beforehand in the DFT code, with the same PAW files. A threshold shift is the vacuum step of a blank, which is the same stack with a layer of HfO₂, less this stack's.", "check_against_measurements": "This method missed its check: for six elements, differences between mean shifts were 0.32 V off, where 0.25 was allowed and predicting no change gives 0.44. That supports a large change's direction, and not its size. The other quantities are unchecked. No measured shift was compared for Ac. Measured with Al alone, in other stacks: +40 mV for each 10¹⁴/cm² (Suarez-Segovia et al., IEEE Electron Device Letters), and +0.12 V for 0.56 nm of its oxide (Zheng et al., IEEE Transactions on Electron Devices, 2022).", "limits": "There is no silicon channel, gate metal or fixed charge, and the layer was put at the interface by hand. The potentials have no explicit long-range electrostatics. PET-MAD's energies favour large dipoles more than r²SCAN's do, so it probably exaggerates differences between layers. The slab's free faces can set its gap. The melt's height is fixed by an assumed volume for each oxide, which the added thickness mostly repeats.", "note": "This is one small glass. Its step scatters from glass to glass by 0.6 to 1.2 V, depending on the layer, so only the mean of many is a prediction. A state's shares are as the DFT code divides it among the atoms, and another division would give other shares.", "zero_of_the_shifts": "The blank only adds HfO₂ to HfO₂, which should shift nothing, yet its vacuum step lies 0.26 ± 0.05 V from that of the stack with no layer, for an unknown cause. So the zero of these shifts is unsure by about that much, and those from the blank were mostly more negative than the measured ones. This layer's mean shift is negative from the blank and positive from the stack with no layer, so the calculation doesn't show which way it moves a threshold.", "threshold_shift_of_all_cells_V": {"mean": -0.082, "standard_error": 0.082, "cells": 128, "mean_from_the_stack_with_no_layer": 0.183}, "r2SCAN": {"vacuum_step_hafnia_less_silica_eV": -1.822, "slab_gap_eV": 3.853, "highest_filled_state_shares": {"Si": 0.07, "O": 0.93, "Hf": 0.0, "Ac": 0.0, "Al": 0.0}, "lowest_empty_state_shares": {"Si": 0.0, "O": 0.4, "Hf": 0.59, "Ac": 0.0, "Al": 0.0}, "threshold_shift_V": 0.044, "largest_force_left_eV_per_angstrom": 0.046, "dopants": {"Ac": {"effective_coordination_number": 5.2, "oxygen_bond_angstrom": 2.541, "share_of_its_oxygens_on_Si": 0.5, "share_of_its_oxygens_on_Hf": 0.25}, "Al": {"effective_coordination_number": 3.97, "oxygen_bond_angstrom": 1.762, "share_of_its_oxygens_on_Si": 0.32, "share_of_its_oxygens_on_Hf": 0.53}}, "Si_O_Si_bridges": 41, "oxygens_on_one_Si": 13, "O_O_bonds": 0}, "structure_from_the_learned_potentials": {"cell_angstrom": [10.5, 10.5, 29.0], "elements": "Si O O Si O O O O O O O O O O Si O O O O Si O Si O Si O O O Si O O Si O Si Si O O O O O Si O O Si Si Si Si Si O O O O O O Si Si O O O Si Si Si Si O O O O O O Si Si O O O O O Hf O O Hf Hf O O O Hf Hf O Hf O Hf O O Hf O O O O O O O O O O Hf Hf O Hf O Hf Hf Hf O O Hf O O O O O O O O Hf O O O O O O Hf O O Hf O Hf Hf O Hf O Hf Hf Hf O O O O Ac O O O Ac O O O Al Al Al O Al O O O Al Al O", "tags": "01100000110010110111111101010010011001101110101111100110110000110000011012222112121222122211122222122121112111112111221112112121122211112221212211111111111111111111", "positions_angstrom": [[5.218, 5.362, 8.049], [8.951, 8.093, 14.552], [9.754, 5.559, 10.04], [4.324, 3.213, 6.16], [1.137, 1.319, 5.976], [6.629, 0.207, 6.179], [0.399, 10.289, 8.13], [4.559, 6.758, 7.49], [1.562, 5.641, 11.366], [1.238, 3.091, 10.384], [2.836, 3.386, 5.518], [2.194, 7.564, 6.706], [0.65, 7.972, 9.998], [7.838, 1.337, 8.296], [1.131, 7.199, 11.363], [1.606, 5.663, 8.496], [4.456, 1.588, 6.289], [9.117, 9.456, 9.765], [4.951, 7.768, 11.863], [6.419, 7.911, 12.511], [3.719, 6.51, 15.72], [3.88, 10.276, 9.318], [2.765, 0.966, 9.235], [5.153, 3.757, 10.42], [0.028, 6.51, 5.558], [6.879, 6.458, 13.07], [10.154, 7.907, 7.711], [10.098, 8.675, 13.522], [5.563, 3.87, 5.284], [4.366, 4.037, 7.583], [9.028, 4.32, 10.823], [4.326, 9.26, 6.338], [7.028, 4.199, 5.986], [0.105, 5.636, 8.697], [9.49, 9.792, 12.477], [3.38, 8.829, 8.702], [7.637, 2.713, 6.194], [4.086, 10.053, 10.934], [3.691, 3.196, 10.053], [1.472, 2.885, 6.255], [1.989, 3.506, 12.924], [5.403, 4.298, 15.156], [3.764, 8.857, 12.028], [0.607, 7.782, 6.388], [1.166, 4.078, 11.704], [0.201, 0.11, 6.509], [8.445, 9.785, 11.197], [5.329, 5.196, 9.648], [7.585, 4.793, 11.182], [6.363, 8.912, 13.76], [3.538, 9.319, 13.562], [1.792, 2.91, 7.846], [9.182, 0.542, 6.198], [2.369, 5.535, 16.097], [7.672, 1.904, 9.789], [9.522, 5.233, 7.607], [6.238, 2.64, 9.961], [8.899, 2.957, 9.962], [10.381, 8.952, 8.943], [7.81, 1.194, 6.694], [5.103, 0.162, 6.73], [3.623, 8.076, 7.277], [0.864, 9.104, 14.432], [7.788, 0.75, 10.95], [5.194, 0.178, 8.338], [0.514, 9.245, 5.674], [6.644, 5.122, 7.281], [0.252, 3.848, 5.782], [9.777, 5.136, 6.02], [2.377, 2.563, 9.328], [10.052, 4.115, 12.101], [8.309, 4.967, 5.298], [7.343, 2.02, 19.364], [5.466, 8.616, 21.891], [5.467, 5.897, 21.707], [1.969, 7.152, 23.288], [1.968, 5.898, 21.707], [3.445, 2.084, 19.515], [9.038, 6.193, 19.541], [5.464, 1.896, 23.28], [7.187, 9.947, 19.967], [3.714, 0.603, 23.645], [3.797, 10.1, 20.045], [7.215, 9.734, 22.177], [0.216, 4.489, 22.194], [1.963, 3.371, 21.898], [2.612, 8.405, 15.161], [7.212, 3.044, 23.714], [8.963, 1.896, 23.282], [8.965, 3.375, 21.901], [7.824, 3.56, 16.427], [3.366, 3.027, 17.524], [6.836, 9.553, 16.355], [7.215, 8.298, 23.71], [1.959, 0.648, 21.693], [8.97, 5.902, 21.713], [8.962, 0.649, 21.694], [1.968, 8.618, 21.89], [5.432, 7.952, 18.191], [0.213, 3.043, 23.716], [5.464, 0.645, 21.692], [5.314, 2.781, 18.16], [3.715, 4.486, 22.187], [3.661, 9.082, 18.239], [0.394, 7.265, 19.559], [5.405, 6.345, 19.555], [3.717, 8.3, 23.709], [2.125, 6.014, 19.627], [7.067, 3.744, 18.269], [1.691, 1.115, 19.631], [6.93, 6.761, 15.772], [3.792, 4.902, 20.051], [5.466, 7.15, 23.289], [5.265, 0.079, 18.004], [2.414, 8.06, 11.717], [1.434, 2.724, 18.103], [7.212, 0.602, 23.649], [3.719, 5.855, 23.662], [9.026, 7.565, 17.894], [9.096, 10.092, 18.003], [10.292, 2.08, 19.733], [3.716, 9.735, 22.173], [7.167, 4.804, 20.012], [0.405, 4.752, 20.075], [7.217, 5.855, 23.667], [9.188, 4.556, 18.28], [8.967, 8.621, 21.899], [0.156, 9.978, 20.065], [8.836, 0.7, 19.641], [5.466, 3.37, 21.895], [0.224, 5.856, 23.67], [1.962, 1.896, 23.281], [5.67, 5.326, 17.787], [5.277, 1.197, 19.606], [7.304, 8.777, 18.233], [7.3, 7.25, 19.709], [0.217, 9.736, 22.175], [0.211, 0.602, 23.65], [8.969, 7.153, 23.295], [0.266, 8.829, 18.281], [7.215, 4.489, 22.192], [3.715, 1.6, 16.279], [3.713, 3.044, 23.71], [0.22, 8.299, 23.709], [3.969, 9.468, 16.158], [9.105, 5.54, 14.918], [7.41, 8.571, 11.409], [7.627, 3.882, 13.808], [0.012, 7.38, 12.571], [3.805, 2.653, 13.984], [1.842, 10.303, 18.209], [2.275, 5.306, 17.727], [1.123, 6.182, 15.33], [5.453, 5.835, 16.058], [7.255, 8.395, 15.122], [0.064, 3.562, 18.828], [2.752, 4.002, 15.73], [6.762, 3.102, 15.134], [1.911, 8.147, 17.167], [3.493, 7.441, 19.539], [5.202, 3.966, 12.06], [5.301, 0.274, 16.192], [6.686, 4.784, 12.626], [6.003, 1.528, 15.093]]}, "structure_after_r2SCAN": {"cell_angstrom": [10.5, 10.5, 29.0], "elements": "Si O O Si O O O O O O O O O O Si O O O O Si O Si O Si O O O Si O O Si O Si Si O O O O O Si O O Si Si Si Si Si O O O O O O Si Si O O O Si Si Si Si O O O O O O Si Si O O O O O Hf O O Hf Hf O O O Hf Hf O Hf O Hf O O Hf O O O O O O O O O O Hf Hf O Hf O Hf Hf Hf O O Hf O O O O O O O O Hf O O O O O O Hf O O Hf O Hf Hf O Hf O Hf Hf Hf O O O O Ac O O O Ac O O O Al Al Al O Al O O O Al Al O", "tags": "01100000110010110111111101010010011001101110101111100110110000110000011012222112121222122211122222122121112111112111221112112121122211112221212211111111111111111111", "positions_angstrom": [[5.218, 5.362, 8.049], [9.192, 8.467, 14.516], [9.739, 5.694, 10.01], [4.324, 3.213, 6.16], [1.137, 1.319, 5.976], [6.629, 0.207, 6.179], [0.399, 10.289, 8.13], [4.559, 6.758, 7.49], [1.552, 5.748, 11.391], [1.243, 3.172, 10.381], [2.836, 3.386, 5.518], [2.194, 7.564, 6.706], [0.711, 8.077, 10.023], [7.838, 1.337, 8.296], [1.225, 7.33, 11.39], [1.601, 5.707, 8.494], [4.456, 1.588, 6.289], [9.073, 9.445, 9.693], [5.023, 7.868, 12.039], [6.514, 8.106, 12.591], [4.106, 7.263, 15.779], [3.881, 10.292, 9.288], [2.762, 0.987, 9.259], [5.137, 3.824, 10.435], [0.028, 6.51, 5.558], [7.05, 6.645, 13.067], [10.154, 7.907, 7.711], [10.287, 9.023, 13.434], [5.563, 3.87, 5.284], [4.366, 4.037, 7.583], [9.01, 4.439, 10.761], [4.326, 9.26, 6.338], [7.028, 4.199, 5.986], [0.099, 5.714, 8.673], [9.585, 9.988, 12.317], [3.38, 8.829, 8.702], [7.637, 2.713, 6.194], [4.22, 10.074, 10.859], [3.693, 3.229, 10.059], [1.472, 2.885, 6.255], [1.908, 3.618, 12.951], [5.453, 4.781, 15.527], [3.861, 8.994, 12.028], [0.607, 7.782, 6.388], [1.144, 4.172, 11.69], [0.201, 0.11, 6.509], [8.473, 9.902, 11.118], [5.31, 5.248, 9.645], [7.573, 4.925, 11.126], [6.53, 9.129, 13.819], [3.68, 9.672, 13.472], [1.792, 2.91, 7.846], [9.182, 0.542, 6.198], [2.699, 6.392, 16.055], [7.671, 2.0, 9.749], [9.522, 5.233, 7.607], [6.234, 2.717, 9.972], [8.879, 3.084, 9.889], [10.381, 8.952, 8.943], [7.81, 1.194, 6.694], [5.103, 0.162, 6.73], [3.623, 8.076, 7.277], [1.01, 9.71, 14.222], [7.822, 0.863, 10.902], [5.194, 0.178, 8.338], [0.514, 9.245, 5.674], [6.644, 5.122, 7.281], [0.252, 3.848, 5.782], [9.777, 5.136, 6.02], [2.377, 2.594, 9.337], [10.016, 4.237, 12.048], [8.309, 4.967, 5.298], [7.654, 3.074, 19.471], [5.757, 9.728, 21.867], [5.759, 7.009, 21.682], [2.261, 8.263, 23.264], [2.26, 7.01, 21.682], [3.839, 3.064, 19.471], [9.299, 7.206, 19.499], [5.755, 3.008, 23.256], [7.447, 11.033, 19.981], [4.006, 1.715, 23.62], [4.164, 11.089, 19.972], [7.506, 10.845, 22.153], [0.508, 5.6, 22.17], [2.255, 4.483, 21.874], [2.708, 9.083, 15.142], [7.504, 4.155, 23.69], [9.254, 3.008, 23.258], [9.257, 4.486, 21.877], [8.066, 4.209, 16.423], [3.764, 3.999, 17.487], [7.234, 10.08, 16.242], [7.506, 9.409, 23.686], [2.251, 1.759, 21.669], [9.261, 7.014, 21.688], [9.254, 1.761, 21.669], [2.259, 9.73, 21.866], [5.711, 8.839, 18.166], [0.505, 4.154, 23.691], [5.756, 1.757, 21.668], [5.729, 3.56, 18.036], [4.007, 5.598, 22.162], [3.908, 10.039, 18.179], [0.667, 8.31, 19.568], [5.676, 7.321, 19.536], [4.009, 9.411, 23.685], [2.378, 7.041, 19.572], [7.388, 4.682, 18.271], [2.03, 2.197, 19.578], [7.248, 7.163, 15.749], [4.053, 5.952, 20.047], [5.758, 8.261, 23.265], [5.756, 0.857, 17.9], [2.531, 8.163, 11.727], [1.811, 3.812, 18.195], [7.504, 1.713, 23.625], [4.011, 6.966, 23.637], [9.269, 8.582, 17.944], [9.321, 11.115, 17.993], [10.579, 3.129, 19.674], [4.008, 10.846, 22.149], [7.489, 5.856, 19.982], [0.638, 5.816, 20.045], [7.508, 6.966, 23.643], [9.46, 5.543, 18.2], [9.258, 9.732, 21.875], [0.421, 11.048, 20.05], [9.15, 1.748, 19.623], [5.758, 4.482, 21.871], [0.515, 6.967, 23.646], [2.254, 3.008, 23.257], [5.895, 6.15, 17.866], [5.651, 2.082, 19.502], [7.54, 9.767, 18.302], [7.563, 8.301, 19.756], [0.509, 10.848, 22.151], [0.503, 1.713, 23.626], [9.26, 8.265, 23.271], [0.505, 9.855, 18.296], [7.507, 5.6, 22.168], [3.673, 2.458, 16.46], [4.005, 4.155, 23.686], [0.512, 9.411, 23.684], [4.251, 10.211, 16.087], [9.132, 5.878, 14.641], [7.417, 8.732, 11.414], [7.541, 4.204, 13.848], [0.152, 7.611, 12.622], [3.791, 3.096, 14.152], [2.136, 11.286, 18.248], [2.491, 6.323, 17.681], [1.661, 7.247, 15.187], [5.686, 6.456, 16.105], [7.568, 8.789, 15.137], [0.37, 4.613, 18.79], [2.834, 4.844, 15.684], [6.818, 3.616, 15.335], [2.101, 9.143, 17.173], [3.734, 8.458, 19.484], [5.201, 4.145, 12.059], [5.778, 0.648, 16.099], [6.684, 4.996, 12.56], [6.103, 2.048, 15.135]]}, "run_times": ["melt and quench of 2 cells with the learned potential PET-MAD, 64 runs (164 atoms): 2,962 to 7,570 s each on 4 vCPUs (AMD EPYC).", "r²SCAN relaxation, 128 runs (164 atoms): 256 to 1,338 s each on 16 vCPUs (AMD EPYC, Intel Xeon).", "HSE06 single point, 4 runs (164 atoms): 573 to 1,251 s each on 16 vCPUs (AMD EPYC, Intel Xeon)."]}